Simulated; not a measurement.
{"formula": "MoO3", "space_group": "Pna2_1", "property": "Seebeck coefficient against doping and temperature", "of": {"carriers": "electrons"}, "method": {"name": "Boltzmann equation at a constant relaxation time, on r²SCAN's bands with spin–orbit coupling", "program": "The DFT code and BoltzTraP2 26.3.1"}, "notes": ["BoltzTraP2 interpolated the bands from 452 k-points that symmetry leaves distinct, and misses further points near the edges by about 1 meV.", "Each mass is that of one parabolic band with as many electrons and the same conductivity or Seebeck coefficient.", "The values without an axis are for grains of all orientations side by side.", "While one sign of carrier conducts, the coefficient depends on how the relaxation time changes with energy, and not on its length. The second set of values has scattering in proportion to the density of states, which in doped crystals missed measurements by more, nearly always falling short, and sometimes had the wrong sign.", "The highest power factor is sought among the dopings of 10¹⁷ to 10²¹ per cm³ that give the coefficient the carriers' own sign, and leave the Fermi level within 0.5 eV of the gap.", "Doping only moves the Fermi level in the static crystal's bands, which is crude at 10²¹ per cm³. Phonon drag and polarons are left out, and whether the crystal can be so doped or so heated isn't calculated.", "The remaining notes are on the crystal's structure and ground state.", "The gap in r²SCAN is typically 20 to 30% too narrow, by our tests."], "caution": "Some of these results are doubtful; see the notes after them.", "structure": {"cell": {"a": 5.587, "b": 5.423, "c": 7.164}, "sites": [["Mo", "4a", 0.0834, 0.006, 0], ["O", "4a", 0.0083, 0.9309, 0.2479], ["O", "4a", 0.1987, 0.2867, 0.4594], ["O", "4a", 0.2512, 0.7711, 0.5362]], "relaxed_in": "r²SCAN", "starting_structure": "a calculated one from the Alexandria database"}, "values": {"net_doping_per_cm3": [1e+18, 1e+19, 1e+20, 1e+21], "seebeck_coefficient_microvolt_per_K": {"300 K": [-557, -363, -197, -71], "600 K": [-685, -487, -295, -119], "900 K": [-735, -537, -340, -151]}, "seebeck_coefficient_with_scattering_by_density_of_states_microvolt_per_K": {"300 K": [-459, -264, -96, -62], "600 K": [-596, -399, -217, -99], "900 K": [-674, -477, -286, -128]}, "seebeck_coefficient_by_axis_microvolt_per_K": {"a": {"300 K": [-562, -368, -201, -67], "600 K": [-683, -485, -292, -114], "900 K": [-731, -532, -336, -146]}, "b": {"300 K": [-564, -370, -203, -67], "600 K": [-684, -486, -293, -114], "900 K": [-731, -533, -336, -146]}, "c": {"300 K": [-554, -359, -194, -74], "600 K": [-685, -488, -296, -122], "900 K": [-738, -540, -343, -154]}}, "conductivity_over_relaxation_time_1e18_per_ohm_m_s": {"300 K": [0.038, 0.38, 3.5, 32], "600 K": [0.033, 0.33, 3.3, 31], "900 K": [0.032, 0.32, 3.1, 30]}, "conductivity_over_relaxation_time_by_axis_1e18_per_ohm_m_s": {"a": {"300 K": [0.023, 0.22, 2.1, 19], "600 K": [0.02, 0.2, 2.0, 18], "900 K": [0.019, 0.19, 1.8, 17]}, "b": {"300 K": [0.021, 0.21, 2.0, 18], "600 K": [0.019, 0.19, 1.8, 17], "900 K": [0.018, 0.18, 1.7, 16]}, "c": {"300 K": [0.071, 0.71, 6.4, 58], "600 K": [0.061, 0.61, 6.0, 58], "900 K": [0.059, 0.59, 5.8, 57]}}, "fermi_level_above_the_conduction_band_bottom_eV": {"300 K": [-0.1, -0.03, 0.04, 0.17], "600 K": [-0.26, -0.15, -0.02, 0.16], "900 K": [-0.46, -0.28, -0.09, 0.14]}, "conductivity_mass_in_electron_masses": {"300 K": [0.74, 0.74, 0.8, 0.89], "600 K": [0.85, 0.85, 0.86, 0.91], "900 K": [0.89, 0.89, 0.9, 0.93]}, "seebeck_mass_in_electron_masses": {"300 K": [1.6, 1.7, 2.0, 2.5], "600 K": [2.2, 2.2, 2.3, 2.2], "900 K": [2.2, 2.2, 2.2, 2.1]}, "highest_power_factor_over_relaxation_time_1e10_W_per_m_K2_s": {"300 K": 20, "600 K": 47, "900 K": 69}, "doping_at_that_power_factor_per_cm3": {"300 K": 5e+20, "600 K": 6e+20, "900 K": 8e+20}, "seebeck_coefficient_at_that_power_factor_microvolt_per_K": {"300 K": -118, "600 K": -153, "900 K": -166}, "gap_of_these_bands_eV": 2.18}, "ground_state": {"method": "r²SCAN", "program": "dft", "energy_above_hull_meV_per_atom": 0, "magnetic_order": "none"}, "notes_on_the_results": {"notes": ["The bands have a gap of 2.18 eV, against a gap of 2.19 eV without spin–orbit coupling.", "Within 0.3 eV of their bottom, the conduction bands have minima at a point near k = (0.5, 0.5, 0.1) (2 valleys), at Γ (one valley, 0.07 eV higher) and at Γ (one valley, 0.18 eV higher). Here k is in the reciprocal axes of the conventional cell. Valleys with a barrier of under 15 meV between them count as one."], "on_the_method": {"known_error": "In our only tests with gaps over 1 eV in r²SCAN, on three oxides and TiCoSb, whose gaps reach 2.2 eV, it fell short of all 14 measured coefficients, typically by a third."}}, "run_times": {"this_property": ["r²SCAN+SOC single point with band energies, 4 runs (16 atoms, 48 k-points): from 26 s (bands at 31 k-points) to 86 s (bands at 223 k-points) on 16 vCPUs (AMD EPYC), summing to 3.5 min.", "BoltzTraP2, band interpolation and Boltzmann transport (16 atoms, 32 bands, 452 irreducible k-points): 34 s on 4 vCPUs (Intel Xeon).", "BoltzTraP2, band interpolation and search for valleys (16 atoms, 32 bands, 452 irreducible k-points): 28 s on 4 vCPUs (Intel Xeon).", "Together these used 60 vCPU-minutes."]}}